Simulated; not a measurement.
{"film": "amorphous Ge₂As₃Se₅", "guest": "Pd", "method": "Plane-wave PAW DFT in our DFT code, at Γ, in fixed periodic cells with one added atom of the guest. Many starts were proposed by a learned potential, and r²SCAN found every structure here, with a cutoff of 330 eV, coarse grids and a held total spin. Energies are single points at those structures, with a free spin and the program's search for lower electronic states, in r²SCAN, r²SCAN+rVV10 and PBEsol at 570 eV, and in HSE06 and DD-PBE0 at 510 eV. (The cutoffs are smooth, and the program's warnings quote their upper ends, 10% higher.) Another method may prefer another site, spin or path than r²SCAN's. DD-PBE0 is PBE0 with 1/ε∞ of exact exchange, here 0.14. A full shell with a wide gap was tested for a magnetic state only in r²SCAN. There is no spin–orbit coupling, and no thermal or zero-point term. A cell's highest filled and lowest empty Kohn–Sham levels are given where they lie at the guest, shifted for its images, which can put them outside the gap.", "cells": "The film is modelled by 6 periodic cells, with no surface, which were chosen from 10 for a low energy and a wide gap. First a learned NEP potential quenched them from the melt at a median rate of about 0.5 K/ps under 0.3 GPa, and the learned PET-MAD-S 1.6 annealed those. r²SCAN, in an earlier build of our DFT code, then aged each by keeping whichever of over 100 local disturbances lowered it, and r²SCAN+rVV10 relaxed it to zero stress. This record uses 2 of them.", "check_against_measurements": "We found no measured energy of solution or charge level to check these against. In As₂Se₃, cells with Cu, Ag or Au are stablest at −1 at mid-gap, while tracers of all three drift as about +1 in the real glass. In HSE06, +1 lies under 0.1 eV higher (4% of the gap or less). The guest's Bader charge is nearly the same at both, so the glass holds the two further electrons. Ten ions' bonds in silica, two silicate glasses and As₂Se₃ were a mean of 3.7% from those in X-ray absorption, and mostly too long, which missed our mark of 3%. The measured ions have compensating charges nearby, which these lack, and six are in a glass of another composition.", "known_errors": "Cells scatter by a median 0.14 eV, and in 10 trials another seed's first search moved the stablest energy by a mean of 0.15 eV (each about 6% of a typical one), and at worst by 0.65 eV. In cells four times as large, 9 energies at charge +1 moved by a mean of 0.02 eV (about 1%), 16 at +2 by 0.10 eV (2%), and 10 at higher charges by 0.25 eV (5%), and at worst by 0.53 eV. About a tenth of charged sites have a potential that is centred away from the guest, and can be further off. VASP's r²SCAN, at the same structures, differed from 21 energies of solution by a mean of 0.04 eV (1.5%). A search twice as hard found a site over 0.1 eV lower for 16 of 81 charges, and ended that much higher for 3. Real films have rarer and deeper sites, and other defects, than a few small cells do, and their density may differ.", "film_alone": {"atoms_in_a_cell": {"As": 30, "Ge": 20, "Se": 50}, "density_g_per_cm3": 4.48, "r²SCAN_permittivity_at_Γ_as_a_median_of_three_cells": {"static": 9.21, "optical": 6.99}, "gap_at_Γ_eV": {"r²SCAN": 1.32, "r²SCAN+rVV10": 1.31, "PBEsol": 1.06, "HSE06": 1.78, "DD-PBE0": 1.85}, "flaws_summed_over_these_cells": {"As with 4 bonds": 1, "Ge with 3 bonds": 2, "Ge with 2 bonds": 2, "Se with 3 bonds": 3, "Se with 1 bonds": 2}}, "definitions": "An energy of solution is that of moving one atom from its own crystal (fcc Pd, relaxed in each semilocal method on a dense mesh), or from the vacuum, to the lowest site found in a cell. Any electrons go to or from the middle of that method's gap. A real contact sets another Fermi level, and each eV higher adds the charge × 1 eV, so a negative energy needn't mean that the metal dissolves. A charge is the whole cell's, and needn't be the guest's oxidation state. Its images are corrected by Kumagai and Oba's scheme. Charges from −1 to +2 were tried. A learned potential relaxed over 100 starts in a cell, in its voids and its bonds, and at each charge r²SCAN relaxed the lowest few and some others. The guest replaces no atom, so a slow reaction with the film could end lower. A charge has values only if r²SCAN leaves no loose electron, hole or spin in the film in at least half of the cells, though the film's own bonds may take up or give a pair of electrons. A level under 0 or over the gap lies in a band. Two of the film's atoms count as bonded up to 0.33 Å over their covalent radii's sum, unless both are Si, Ge, B or P and they share two or more N, O or C neighbours. A bond is listed as broken or made only if their distance also changes by over 0.5 Å, and a metal's contacts with metals, Si or Ge aren't listed.", "stablest_charge_at_mid-gap": {"r²SCAN": "0", "r²SCAN+rVV10": "0", "PBEsol": "0", "HSE06": "0", "DD-PBE0": "0"}, "its_mean_energy_of_solution_eV": {"from_its_crystal": {"r²SCAN": -0.46, "r²SCAN+rVV10": -0.48, "PBEsol": -0.59}, "from_the_free_atom": {"r²SCAN": -4.55, "r²SCAN+rVV10": -4.92, "PBEsol": -5.03, "HSE06": -3.76, "DD-PBE0": -3.93}}, "references'_moments_μB": {"an_atom_of_its_crystal": {"r²SCAN": 0.4, "r²SCAN+rVV10": 0.4, "PBEsol": 0.2}}, "mean_charge_levels_over_the_valence_edge_eV": {"r²SCAN": {"+2/0": 0.17, "0/−1": 0.94}, "r²SCAN+rVV10": {"+2/0": 0.16, "0/−1": 0.93}, "PBEsol": {"+2/0": 0.09, "0/−1": 0.91}, "HSE06": {"+2/0": 0.43, "0/−1": 1.34}, "DD-PBE0": {"+2/0": 0.44, "0/−1": 1.31}}, "methods_agree_on": {"the_stablest_charge": true, "the_sign_from_its_crystal": true, "the_sign_from_the_free_atom": true}, "by_charge": {"−1": {"mean_from_its_crystal_eV": {"r²SCAN": -0.17, "r²SCAN+rVV10": -0.2, "PBEsol": -0.21}, "mean_from_the_free_atom_eV": {"r²SCAN": -4.27, "r²SCAN+rVV10": -4.64, "PBEsol": -4.65, "HSE06": -3.31, "DD-PBE0": -3.54}, "r²SCAN_lowest_sites": {"cell 1": {"from_its_crystal_eV": -0.15, "charge_correction_in_that_eV": 0.14, "film's_bonds_changed": {"broken": {"As–Se": 2, "Ge–Se": 1}, "made": {"As–Se": 1, "Ge–Se": 1}}, "neighbours_Å": "As 2.42, Se 2.43, Se 2.47, As 2.54", "guest's_Bader_charge_e": 0.04, "cell's_moment_μB": 1.0, "guest's_Hirshfeld_moment_μB": 0.03, "atoms_within_3.6_Å_of_the_guest_xyz": "As -0.36 1.43 1.92; Se 1.61 -1.13 1.43; Se -2.40 0.32 -0.52; As 0.81 -1.21 -2.09; As 1.19 2.75 -1.52; Se -1.14 -3.38 -0.17; As 0.51 -0.22 3.54"}, "cell 2": {"from_its_crystal_eV": -0.2, "charge_correction_in_that_eV": 0.17, "film's_bonds_changed": {"broken": {"As–As": 1, "As–Se": 1}, "made": {"As–Se": 1}}, "neighbours_Å": "Se 2.40, As 2.44, Se 2.50, As 2.53", "guest's_Bader_charge_e": 0.0, "cell's_moment_μB": 1.0, "guest's_Hirshfeld_moment_μB": 0.03, "atoms_within_3.6_Å_of_the_guest_xyz": "Se 1.91 -1.24 -0.78; As -0.35 0.46 -2.37; Se -2.31 0.81 0.49; As 0.12 0.23 2.51; As -1.14 -1.83 -2.81; As -2.28 -2.75 0.15"}}}, "0": {"mean_from_its_crystal_eV": {"r²SCAN": -0.46, "r²SCAN+rVV10": -0.48, "PBEsol": -0.59}, "mean_from_the_free_atom_eV": {"r²SCAN": -4.55, "r²SCAN+rVV10": -4.92, "PBEsol": -5.03, "HSE06": -3.76, "DD-PBE0": -3.93}, "r²SCAN_lowest_sites": {"cell 1": {"from_its_crystal_eV": -0.36, "film's_bonds_changed": {"broken": {"As–Se": 1, "Ge–Se": 1}, "made": {"As–Se": 1, "Ge–Se": 1}}, "neighbours_Å": "As 2.41, Se 2.43, Se 2.44, Se 2.61", "guest's_Bader_charge_e": 0.09, "cell's_moment_μB": 0, "atoms_within_3.6_Å_of_the_guest_xyz": "As 0.04 1.85 1.54; Se -2.18 0.63 -0.87; Se 2.00 -0.77 1.16; Se -0.56 -2.47 -0.61; As 0.65 -2.78 1.45; As 0.95 0.26 3.22; Ge -2.26 1.33 2.20; Se -2.72 -1.00 1.95"}, "cell 2": {"from_its_crystal_eV": -0.55, "film's_bonds_changed": {"broken": {"As–As": 1, "As–Se": 1}, "made": {"As–Se": 1}}, "neighbours_Å": "Se 2.40, As 2.46, As 2.52, Se 2.54", "guest's_Bader_charge_e": 0.02, "cell's_moment_μB": 0, "atoms_within_3.6_Å_of_the_guest_xyz": "Se 1.88 -1.29 -0.76; As -0.32 0.40 -2.40; As 0.10 0.08 2.51; Se -2.28 1.01 0.53; As -1.11 -1.91 -2.84"}}}, "+2": {"mean_from_its_crystal_eV": {"r²SCAN": 0.52, "r²SCAN+rVV10": 0.51, "PBEsol": 0.3}, "mean_from_the_free_atom_eV": {"r²SCAN": -3.58, "r²SCAN+rVV10": -3.93, "PBEsol": -4.15, "HSE06": -2.85, "DD-PBE0": -2.95}, "r²SCAN_lowest_sites": {"cell 1": {"from_its_crystal_eV": 0.54, "charge_correction_in_that_eV": 0.4, "film's_bonds_changed": {"broken": {"As–Se": 1, "Ge–Se": 1}, "made": {"As–Se": 1, "Ge–Se": 1}}, "neighbours_Å": "Ge 2.40, Se 2.48, Se 2.52, Se 2.54, Se 2.86", "guest's_Bader_charge_e": 0.09, "cell's_moment_μB": 0, "lowest_empty_level": {"over_the_film's_valence_edge_eV": 0.53, "share_on_the_guest": 0.23}, "atoms_within_3.6_Å_of_the_guest_xyz": "Ge 1.75 1.59 0.37; Se -0.63 0.60 2.33; Se 0.81 -0.59 -2.32; Se -2.26 -1.11 0.31; Se 1.28 -2.43 0.78; Se -1.39 2.41 -1.57; Ge -1.33 -1.79 2.60"}, "cell 2": {"from_its_crystal_eV": 0.5, "charge_correction_in_that_eV": 0.47, "film's_bonds_changed": {"broken": {"As–As": 1, "As–Se": 1, "Ge–Se": 1}, "made": {"As–Se": 1, "As–Ge": 1, "Ge–Se": 1}}, "neighbours_Å": "Se 2.43, As 2.44, As 2.51, Se 2.56", "guest's_Bader_charge_e": 0.03, "cell's_moment_μB": 0, "atoms_within_3.6_Å_of_the_guest_xyz": "Se 1.90 -1.30 -0.78; As -0.38 0.36 -2.38; As 0.26 -0.22 2.49; Se -2.30 0.96 0.56"}}}}, "charges_with_no_value": {"+1": "In r²SCAN a hole lies in the film, or in a new bond between its anions, in most or all of the cells."}, "doubts": ["Some of these results are doubtful; see the notes after them."], "notes_on_the_results": {"doubts": ["At charge −1 in cell 1, the guest binds to or undoes a flaw of the cell's own (As with 4 bonds, Ge with 2 bonds, Se with 1 bonds), which may hold some of the charge, and may be rarer in a real film.", "At charge −1 in cell 1, the film ends 0.07 eV lower in r²SCAN once the guest is taken out again, and that gain isn't counted.", "At charge −1 in cell 2, in r²SCAN, r²SCAN+rVV10, PBEsol, HSE06 and DD-PBE0, much of the spin lies in the film, away from the guest.", "At charge −1 in cell 2, the guest binds to or undoes a flaw of the cell's own (Se with 1 bonds, Se with 3 bonds), which may hold some of the charge, and may be rarer in a real film.", "At charge 0 in cell 1, the guest binds to or undoes a flaw of the cell's own (As with 4 bonds, Ge with 2 bonds, Se with 1 bonds), which may hold some of the charge, and may be rarer in a real film.", "At charge 0 in cell 1, the film ends 0.21 eV lower in r²SCAN once the guest is taken out again, and that gain isn't counted.", "At charge 0 in cell 2, the guest binds to or undoes a flaw of the cell's own (Se with 1 bonds, Se with 3 bonds), which may hold some of the charge, and may be rarer in a real film.", "At charge +2 in cell 1, the guest binds to or undoes a flaw of the cell's own (Ge with 2 bonds, Ge with 3 bonds, Se with 3 bonds), which may hold some of the charge, and may be rarer in a real film.", "At charge +2 in cell 2, the guest binds to or undoes a flaw of the cell's own (Ge with 3 bonds, Se with 1 bonds, Se with 3 bonds), which may hold some of the charge, and may be rarer in a real film.", "At charge +2 in cell 2, the film ends 0.08 eV lower in r²SCAN once the guest is taken out again, and that gain isn't counted."]}, "run_times": ["the guest's starting places, by geometry alone, 2 runs: 9 s each on 4 vCPUs (AMD EPYC 9755).", "relaxations with a learned potential, and not DFT, 16 runs (101 atoms): 2 to 16 s each on one shared H100.", "relaxations at each charge, in r²SCAN at the searches' cutoff, in our DFT code, 2 runs (101 atoms): 183 to 275 s each on one H100.", "single points in r²SCAN, then r²SCAN+rVV10, then PBEsol, with the search for lower states, in our DFT code, 8 runs (100 to 101 atoms): 223 to 1,374 s each on 8 vCPUs (AMD EPYC, AMD EPYC 9755, Intel Xeon).", "single points in HSE06, then DD-PBE0, with the search for lower states, in our DFT code, 2 runs (100 atoms): 1,172 to 3,849 s each on 16 vCPUs (AMD EPYC, Intel Xeon).", "single points in HSE06, then DD-PBE0, with the search for lower states, in our DFT code, 6 runs (101 atoms): 49 to 84 s each on one H100.", "relaxations of the film with the guest taken out, in r²SCAN at the searches' cutoff, in our DFT code, 2 runs (100 atoms): 815 to 1,222 s each on 4 vCPUs (AMD EPYC 9755).", "single points in r²SCAN, with the search for lower states, in our DFT code, 2 runs (100 atoms): 165 to 328 s each on 8 vCPUs (AMD EPYC 9755).", "the free atom in r²SCAN, in our DFT code (1 atoms): 465 s on 8 vCPUs (AMD EPYC).", "the free atom in r²SCAN+rVV10, in our DFT code (1 atoms): 400 s on 8 vCPUs (AMD EPYC).", "the free atom in PBEsol, in our DFT code (1 atoms): 123 s on 8 vCPUs (AMD EPYC).", "the free atom in HSE06, in our DFT code (1 atoms): 120 s on 8 vCPUs (AMD EPYC).", "the free atom in DD-PBE0, in our DFT code (1 atoms): 101 s on 8 vCPUs (AMD EPYC 9755).", "the guest's own crystal, relaxed in r²SCAN, in our DFT code (1 atoms): 10 s on 8 vCPUs (AMD EPYC).", "the guest's own crystal, relaxed in r²SCAN+rVV10, in our DFT code (1 atoms): 13 s on 8 vCPUs (AMD EPYC).", "the guest's own crystal, relaxed in PBEsol, in our DFT code (1 atoms): 11 s on 8 vCPUs (AMD EPYC)."]}